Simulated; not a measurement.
{"formula": "La4FeSi", "space_group": "P-1", "property": "relaxed structure and formation energy", "method": {"name": "r²SCAN", "program": "dft", "known_error": "On magnetic metals in our tests, it missed measured formation enthalpies by 0.08 eV per atom and volumes by 2% on average. Its competing phases and elements may have used any of our builds. Put on one zero, their energies agreed within 0.13 meV per atom in nine of ten, but about one magnetic run in fifty ended in another state."}, "notes": ["A learned potential took the relaxation's first steps, and DFT finished it. No distortion of lower symmetry was looked for, except any that an order of spins or orbitals brings, so the crystal may be unstable against one.", "The hull is built from a list of measured and predicted phases of these elements, in the same method. Most of those were relaxed by a learned potential and then loosely by DFT, which in a few left the potential's cell as it was.", "In our tests the cohesive energies of 22 transition metals missed by 0.4 eV per atom on average, and a compound carries its elements' errors in proportion.", "The states at the Fermi level are averaged over about 0.1 eV.", "A label such as La1 counts that element's sites, in the structure's order.", "The formation energy is relative to double hcp La, ferromagnetic bcc Fe and diamond Si.", "Our list of phases has no other structure of this formula, so none was compared.", "r²SCAN puts the magnetic metals Cr, Fe and Co too low in energy beside many of their compounds, so one that has been made can seem unstable, most of all where that element is among its competing phases. In our tests, the formation energies of CoSb, Co₂P, Zr₂Co, HfCo₂, FeGe, FeSi and Cr₃Si lay about 0.1 to 0.2 eV per atom above measured ones, but those of Pt's alloys with Cr or Fe (CrPt₃, FePt, FePt₃ and Fe₃Pt) lay about as far below.", "r²SCAN can give a metal moments that are too large, or that the real one lacks, and can choose the wrong order."], "caution": "Some of these results are doubtful; see the notes after them.", "structure": {"cell": {"a": 6.405, "b": 7.912, "c": 8.268, "alpha": 113.23, "beta": 104.47, "gamma": 100.35}, "sites": [["La", "2i", 0.0509, 0.2602, 0.3529], ["La", "2i", 0.2144, 0.3217, 0.8718], ["La", "2i", 0.3492, 0.9299, 0.1057], ["La", "2i", 0.3762, 0.7069, 0.3995], ["Fe", "2i", 0.1774, 0.9942, 0.4989], ["Si", "2i", 0.4179, 0.6292, 0.7485]], "relaxed_in": "r²SCAN", "before_relaxation": {"source": "a guess, made by putting other elements into a known structure and scaling its cell", "space_group": "C2/c", "cell": {"a": 9.002, "b": 13.662, "c": 6.337, "beta": 120.25}, "sites": [["La", "8f", 0.1214, 0.1819, 0.0832], ["La", "8f", 0.2112, 0.4341, 0.3081], ["Fe", "4e", 0, 0.001, 0.25], ["Si", "4e", 0, 0.6267, 0.25]]}}, "values": {"formation_energy_eV_per_atom": -0.197, "energy_above_hull_meV_per_atom": 104, "cohesive_energy_eV_per_atom": 4.37, "band_gap_eV": 0.0, "states_at_fermi_level_per_eV_per_atom": 0.93, "unenhanced_sommerfeld_coefficient_mJ_per_K2_per_mol_of_atoms": 2.2, "density_g_per_cm3": 6.0, "volume_Å3_per_atom": 29.51, "magnetic_order": "ferromagnetic", "kind_of_order_is_decided_in_this_method": false, "net_moment_μB_per_formula_unit": 1.82, "dimensions_of_bonding": 3, "is_polar": false, "nearest_neighbours_Å": {"Fe–Fe": 2.29, "La–Fe": 2.75, "La–Si": 3.12}, "neighbours": {"La1": "2 Fe at 2.95 and 3.08 Å, 3 Si (1 at 3.28, 1 at 3.30 and 1 at 3.74 Å) and 8 La at 3.53 to 4.05 Å", "La2": "2 Fe at 3.06 and 3.13 Å, 2 Si at 3.18 and 3.25 Å and 8 La at 3.68 to 4.05 Å", "La3": "2 Si at 3.12 and 3.17 Å, 7 La at 3.23 to 3.88 Å and 2 Fe at 3.57 and 3.62 Å", "La4": "2 Fe at 2.75 and 3.05 Å, 2 Si at 3.13 and 3.14 Å and 8 La at 3.51 to 3.94 Å", "Fe": "1 Fe at 2.29 Å and 8 La (6 at 2.75 to 3.13 and 2 at 3.57 to 3.62 Å)", "Si": "9 La (8 at 3.12 to 3.30 and 1 at 3.74 Å)"}, "lowest_mixture_of_other_formulas": [{"formula": "La5Si3", "space_group": "I4/mcm", "share_of_atoms": 0.444, "formation_energy_eV_per_atom": -0.676, "structure_is_from": "the Materials Project"}, {"formula": "La", "share_of_atoms": 0.389}, {"formula": "Fe", "share_of_atoms": 0.167}], "energy_above_that_mixture_meV_per_atom": 104}, "notes_on_the_results": {"notes": ["Opposed spins lay about as low or lower in the rougher runs, and that order may not have been relaxed in the structure by which parallel spins then gained, so the kind of order isn't decided.", "The crystal's relaxation began in space group C2/c with 12 atoms in the primitive cell, and didn't keep that symmetry."]}, "run_times": {"relaxation_and_ground_state": ["The learned potential PET-OMat, first guess at the structure, which DFT may not use (12 atoms): 10 s on 4 vCPUs (AMD EPYC).", "r²SCAN single point, 2 runs (12 atoms): 21 s (96 k-points, light settings) and 30 s (36 k-points, spin-polarised) on 4 vCPUs (AMD EPYC).", "r²SCAN single point, 28 runs (spin-polarised): from 17 s (12 atoms, 96 k-points, light settings) to 8.0 min (48 atoms, 96 k-points) on 16 vCPUs (AMD EPYC), summing to 37 min.", "r²SCAN relaxation, 7 runs (spin-polarised): from 29 s (12 atoms, 120 k-points, 2 steps) to 18 min (48 atoms, 32 k-points, 15 steps) on 16 vCPUs (AMD EPYC), summing to 47 min.", "r²SCAN relaxation (48 atoms, 96 k-points, spin-polarised, 2 steps): 4.5 min on 32 vCPUs (AMD EPYC).", "r²SCAN single point with band energies (12 atoms, 288 k-points, bands at 357 k-points, spin-polarised): 2.4 min on 16 vCPUs (AMD EPYC).", "Together these used 25 vCPU-hours."]}}